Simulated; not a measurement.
{"formula": "Rb3GaS3", "space_group": "C2/m", "property": "spin–orbit splittings at the band edges", "method": {"name": "r²SCAN with spin–orbit coupling", "program": "dft", "known_error": "In our tests on 11 semiconductors with no atom heavier than tellurium, r²SCAN's split-off energies were typically 5% under the measured ones (in Carrier and Wei, arXiv:cond-mat/0403409), while its gaps are usually too narrow, and its spin splittings have had only one test against measurement (Sakano et al., arXiv:1205.3005)."}, "notes": ["The bands, and so the gap, were made self-consistent with spin–orbit coupling, with no atom moved.", "The crystal has an inversion, which with time reversal keeps every level twofold, so no band's spins are split.", "Coordinates of k are in the reciprocal axes of the conventional cell.", "The remaining notes are on the crystal's structure and ground state.", "The gap in r²SCAN+rVV10 is typically 20 to 30% too narrow, by our tests."], "structure": {"cell": {"a": 8.773, "b": 13.055, "c": 7.757, "beta": 103.11}, "sites": [["Rb", "4g", 0, 0.1774, 0], ["Rb", "4h", 0, 0.2527, 0.5], ["Rb", "4i", 0.3879, 0, 0.1501], ["Ga", "4i", 0.1657, 0, 0.6503], ["S", "4i", 0.1008, 0, 0.3386], ["S", "8j", 0.2105, 0.3582, 0.2264]], "relaxed_in": "r²SCAN+rVV10", "starting_structure": "a calculated one, made by putting other elements into a structure from the Materials Project or the Crystallography Open Database and relaxing it with the learned potential PET-OMat"}, "values": {"r²SCAN_gap_without_the_coupling_eV": 3.15, "r²SCAN_gap_with_the_coupling_eV": 3.15, "valence_top_at": "zone-boundary point k = (0, 1, 0)", "conduction_bottom_at": "Γ", "valence_spin_splitting_meV": 0, "valence_spin_splitting_coefficient_α_eV_Å": 0, "conduction_spin_splitting_meV": 0, "conduction_spin_splitting_coefficient_α_eV_Å": 0}, "ground_state": {"method": "r²SCAN+rVV10", "program": "dft", "energy_above_hull_meV_per_atom": 0, "magnetic_order": "none"}, "notes_on_the_results": {"notes": ["Without the coupling, neither edge is a threefold level that lies clear of the other bands, so no split-off energy is given."]}, "run_times": {"this_property": ["r²SCAN single point (14 atoms, 3×3×3 k-mesh): 8 s on 4 vCPUs (Intel Xeon).", "r²SCAN single point (14 atoms, 96 k-points): 13 s on 16 vCPUs (Intel Xeon).", "r²SCAN single point with band energies (14 atoms, 3×3×3 k-mesh, bands at 44 k-points): 7 s on 16 vCPUs (AMD EPYC).", "r²SCAN single point with band energies (14 atoms, 3×3×3 k-mesh, bands at 10 k-points): 11 s on 4 vCPUs (AMD EPYC).", "r²SCAN+SOC single point with band energies (14 atoms, 3×3×3 k-mesh, with a search for the band edges over many further k-points): 12 s on 16 vCPUs (AMD EPYC).", "Together these used 9.8 vCPU-minutes."]}}